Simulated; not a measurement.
{"formula": "BaCo(SO4)2", "space_group": "P-1", "property": "band gap", "method": {"name": "HSE06, without phonons or spin–orbit coupling", "program": "dft", "known_error": "In our tests on 44 magnetic insulators of 3d metals, HSE06 missed the measured gap, mostly an edge of absorption, by 0.7 eV on average, and was usually too wide."}, "notes": ["Whether the gap is direct is judged in the zone of the magnetic cell, which is twice as large as the crystal's primitive cell and folds its bands.", "Excitations within a partly filled d shell can absorb light far below this gap.", "The remaining notes are on the crystal's structure and ground state.", "The crystal's structure is within 0.1 Å of space group C2/m.", "r²SCAN+U can choose the wrong magnetic order, or give one to a crystal that really has none.", "With a U, an order of the d orbitals can distort a crystal far more than it really does."], "structure": {"cell": {"a": 4.86, "b": 4.881, "c": 7.813, "alpha": 85.57, "beta": 85.09, "gamma": 65.11}, "sites": [["Ba", "1a", 0, 0, 0], ["Co", "1b", 0, 0, 0.5], ["S", "2i", 0.3742, 0.3754, 0.2905], ["O", "2i", 0.2396, 0.7107, 0.301], ["O", "2i", 0.2464, 0.2435, 0.4308], ["O", "2i", 0.2909, 0.7442, 0.6984], ["O", "2i", 0.3183, 0.3111, 0.1167]], "relaxed_in": "r²SCAN+U (U = 2.3 eV on Co)", "starting_structure": "a calculated one, made by putting other elements into a structure from the Materials Project or the Crystallography Open Database and relaxing it with the learned potential PET-OMat"}, "values": {"band_gap_eV": 4.99, "gap_type": "direct", "least_direct_gap_eV": 4.99, "sizes_of_the_largest_moments_within_atomic_spheres_μB": {"Co": 2.64}}, "ground_state": {"method": "r²SCAN+U", "program": "dft", "energy_above_hull_meV_per_atom": 19, "band_gap_eV": 3.81, "magnetic_order": "antiferromagnetic"}, "notes_on_the_results": {"notes": ["The remaining notes are on the crystal's structure and ground state.", "The crystal's relaxation began in space group C2/m with 12 atoms in the primitive cell, and didn't keep that symmetry."]}, "run_times": {"this_property": ["HSE06 single point (24 atoms, 16 k-points, spin-polarised): 20 s on 16 vCPUs (AMD EPYC 9R45)."]}}